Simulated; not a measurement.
{"formula": "V3Si", "space_group": "Pm-3n", "property": "vacancy", "of": {"defect": "Si vacancy", "ends_as": "V on Si's site beside a vacancy of V", "charge": 0}, "method": {"name": "r²SCAN supercell, relaxed in a fixed cell", "program": "dft", "known_error": "In 25 pure metals the vacancy's energy was 0.3 eV from the measured one on average and up to 1.1 eV off; no alloy or metallic compound was checked, and of magnetic compounds only two oxides, whose O vacancies were 0.3 and 0.9 eV too high."}, "notes": ["It is in a ferromagnetic supercell of 64 atoms that repeats every 9.4 Å.", "In the compound the chemical potential of Si is at most its element's, and wherever it is lower, the vacancy costs less by as much."], "caution": "Some of these results are doubtful; see the notes after them.", "structure": {"cell": {"a": 4.677}, "sites": [["V", "6c", 0.25, 0, 0.5], ["Si", "2a", 0, 0, 0]], "relaxed_in": "r²SCAN", "starting_structure": "a measured one from the Crystallography Open Database"}, "values": {"formation_energy_with_its_atom_put_in_its_element_eV": 4.42, "the_same_with_no_atom_moved_eV": 5.4, "element_as": "Si (space group Fd-3m)", "change_of_net_moment_muB": null}, "ground_state": {"method": "r²SCAN", "program": "dft", "energy_above_hull_meV_per_atom": 0, "magnetic_order": "ferromagnetic", "kind_of_order_is_decided_in_this_method": false}, "notes_on_the_results": {"notes": ["Relaxing moves the nearest atoms: 12 V by between 2.54 Å inwards and 0.06 Å outwards. One V atom moves into the empty site and leaves its own, so the defect is an antisite beside a vacancy of V. The distances that shorten by 0.4 Å or more, to under 3.6 Å, are 1 V–V from 4.68 to 2.60 Å, 4 V–V from 4.38 to 2.63 Å and 1 V–V from 5.23 to 2.68 Å.", "It changes the crystal's net moment by −8.83 μB. The supercell loses most of its net moment, so a lone defect's effect on the moment may be very different.", "A learned potential (PET-OMat) gave DFT its first guess. It also pushed the atoms around this vacancy to look for other minima, and the lowest that it reached in that way led DFT to the form that counts. Such a search can miss a still lower one. Also relaxed: the same site from its first guess, 0.75 eV higher (its largest move is V's 0.05 Å).", "The remaining notes are on the crystal's structure and ground state.", "The magnetic order is undecided, since the lowest states are too close to rank with confidence. DFT often gives a metal weak moments that the real one lacks, so this one's may not be real."]}, "run_times": {"this_property": ["The learned potential PET-OMat, relaxations of a supercell with a vacancy (63 atoms, 1 defect position): 20 s on 16 vCPUs (AMD EPYC).", "r²SCAN relaxation in a fixed cell, 4 runs (3×3×3 k-mesh, spin-polarised): from 56 s (63 atoms, 5 steps) to 9.3 min (63 atoms, 6 steps) on 16 vCPUs (AMD EPYC), summing to 20 min.", "r²SCAN single point, 2 runs (8 atoms, spin-polarised): 5 s (6×6×6 k-mesh) and 15 s (2,048 k-points) on 4 vCPUs (AMD EPYC).", "r²SCAN single point, 2 runs (63 atoms): 12 s (3×3×3 k-mesh) and 4.5 min (256 k-points) on 16 vCPUs (AMD EPYC).", "Together these used 6.7 vCPU-hours.", "Its runs, timed or not, include those on the perfect crystal, but not any shared ones behind its element's energy."]}}